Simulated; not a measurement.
{"formula": "PdS2", "space_group": "Pbca", "property": "relaxed structure and ground state", "method": {"name": "revPBE", "program": "dft", "in_general": "The crystal is relaxed with density functional theory in a plane-wave PAW code, using revPBE, a GGA functional, with spin. DFT starts from a learned potential's guess (PET-MAD or PET-OMat) where that lies near the starting structure, and from the starting structure too where the guess goes far. A few collinear magnetic orders are tried wherever a moment survives, and the relaxation keeps the starting symmetry unless such an order lowers it. All this is at 0 K, for perfectly ordered crystals, without zero-point energy, spin–orbit coupling, a Hubbard U or long-range dispersion forces."}, "caution": "Some of these results are doubtful; see the notes after them.", "structure": {"cell": {"a": 5.517, "b": 5.614, "c": 13.469}, "sites": [["Pd", "4a", 0, 0, 0], ["S", "8c", 0.1048, 0.1112, 0.453]], "relaxed_in": "revPBE", "starting_structure": "a measured one from the Crystallography Open Database", "before_relaxation": {"space_group": "Pbca", "cell": {"a": 5.46, "b": 5.541, "c": 7.531}, "sites": [["Pd", "4a", 0, 0, 0], ["S", "8c", 0.107, 0.112, 0.425]]}}, "values": {"volume_Å3_per_atom": 34.76, "density_g_per_cm3": 2.72, "formation_energy_eV_per_atom": -0.258, "band_gap_eV": 1.1, "least_direct_gap_eV": 1.6, "magnetic_order": "none"}, "measured": ["The calculation began from the structure of COD 2310589 (Grønvold and Røst, Acta Crystallographica 10, 329, 1957)."], "notes_on_the_results": {"notes": ["Relaxed PdS₂: space group Pbca, 12 atoms in the primitive cell, 34.76 Å³ per atom, 2.72 g/cm³", "Neighbours: Pd has 4 S (2 at 2.34 and 2 at 2.35 Å) [PdS₄ square, angles 87 to 93°]. S has 1 S at 2.12 Å and 2 Pd at 2.34 and 2.35 Å. The shortest Pd–Pd distance is 3.94 Å.", "The strongest bonds, judged by their lengths, form layers, and the shortest contact between those is S–S at 6.13 Å.", "DFT ends in this structure from a learned potential's guess, which lay near the starting structure.", "Formation energy: −0.258 eV per atom, from fcc Pd (space group Fm-3m, ferromagnetic in revPBE, unlike the real metal) and orthorhombic S₈ (space group Fddd).", "Magnetism: no moments survive from a start with parallel spins.", "Band gap (revPBE): 1.10 eV, indirect, from Γ to the zone-boundary point k = (0.5, 0.5, 0). The least direct gap is 1.60 eV, at a point near k = (0.39, 0, 0). Here k is in the reciprocal axes of the conventional cell."], "on_the_method": {"caveats": ["Its layers, chains or molecules are all but unbound in this functional, so its volume probably depends on where the relaxation stopped."]}}, "run_times": {"this_calculation": ["revPBE single point (12 atoms, 36 k-points, spin-polarised): 8 s on 4 vCPUs (AMD EPYC).", "revPBE relaxation, 2 runs (12 atoms): 15 s (60 k-points, 2 steps) and 3.2 min (72 k-points, 29 steps) on 4 vCPUs (AMD EPYC).", "revPBE relaxation (12 atoms, 100 k-points, 2 steps): 9 s on 16 vCPUs (Intel Xeon).", "revPBE single point with band energies, 2 runs (12 atoms, 24 k-points): 8 s (bands at 21 k-points) and 57 s (bands at 61 k-points) on 4 vCPUs.", "Together these used 21 vCPU-minutes."]}}